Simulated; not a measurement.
{"formula": "Pd5Se8", "space_group": "F-43m", "property": "shifts of the vibrations at Γ with pressure", "method": {"name": "harmonic modes at Γ, from force constants by perturbation theory in r²SCAN, in cells with 2% less and more volume, with the shape and atoms relaxed", "program": "The DFT code, with our own scripts for the modes and their slopes", "known_error": "In our only test on a metal, Sb, the slope was nearly twice the measured one, while in 14 insulators without moments, half of 62 measured slopes, all under 10 cm⁻¹ per GPa, were met within 0.4."}, "notes": ["A Grüneisen parameter is −d ln ν/d ln V, and a slope is that times the frequency over the bulk modulus, both at zero pressure and 0 K.", "In our tests, two codes' Grüneisen parameters differed by up to 0.15 for lines above 170 cm⁻¹, and mostly by up to 0.4 for those from 90 to 150, and none under 90 was compared. For a line near 90 cm⁻¹ that pressure softens fast, they were −5.9 and −4.4.", "In our tests on 20 non-magnetic metals in r²SCAN, 1.5 times the k-points along each axis changed the highest line's Grüneisen parameter by 3% or less in 18, and by 10 and 14% in the other two.", "The k-points can move a metal's low modes far: in our tests a denser mesh raised one by half in one metal, and made a large imaginary one real in another."], "caution": "Some of these results are doubtful; see the notes after them.", "structure": {"cell": {"a": 10.49}, "sites": [["Pd", "4a", 0, 0, 0], ["Pd", "16e", 0.3768, 0.3768, 0.3768], ["Se", "16e", 0.1359, 0.1359, 0.1359], ["Se", "16e", 0.6158, 0.6158, 0.6158]], "relaxed_in": "r²SCAN", "starting_structure": "a calculated one from the Alexandria database"}, "values": {"highest_mode_slope_cm-1_per_GPa": 3.5, "highest_mode_gruneisen_parameter": 0.91, "least_gruneisen_parameter_of_modes_from_50_cm-1": -0.6, "modes": [{"frequency_cm-1": 81, "symmetry": "T1", "allowed_in": "neither Raman nor infrared", "gruneisen_parameter": 0.1, "slope_cm-1_per_GPa": 0.1, "kinetic_energy_and_motion": "Se 57%, Pd 43%"}, {"frequency_cm-1": 86, "symmetry": "T2", "allowed_in": "Raman and infrared", "gruneisen_parameter": 0.6, "slope_cm-1_per_GPa": 0.8, "kinetic_energy_and_motion": "Pd 69%, Se 31%"}, {"frequency_cm-1": 117, "symmetry": "T2", "allowed_in": "Raman and infrared", "gruneisen_parameter": 0.5, "slope_cm-1_per_GPa": 0.9, "kinetic_energy_and_motion": "Se 69%, Pd 31%"}, {"frequency_cm-1": 133, "symmetry": "E", "allowed_in": "Raman", "gruneisen_parameter": 0.1, "slope_cm-1_per_GPa": 0.3, "kinetic_energy_and_motion": "Se 63%, Pd 37%"}, {"frequency_cm-1": 144, "symmetry": "T1", "allowed_in": "neither Raman nor infrared", "gruneisen_parameter": 0.8, "slope_cm-1_per_GPa": 1.9, "kinetic_energy_and_motion": "Se 100%"}, {"frequency_cm-1": 149, "symmetry": "E", "allowed_in": "Raman", "gruneisen_parameter": 0.5, "slope_cm-1_per_GPa": 1.3, "kinetic_energy_and_motion": "Se 97%"}, {"frequency_cm-1": 165, "symmetry": "A1", "allowed_in": "Raman", "gruneisen_parameter": -0.6, "slope_cm-1_per_GPa": -1.5, "kinetic_energy_and_motion": "Se 83%, Pd 17%"}, {"frequency_cm-1": 169, "symmetry": "T2", "allowed_in": "Raman and infrared", "gruneisen_parameter": 1.5, "slope_cm-1_per_GPa": 4.1, "kinetic_energy_and_motion": "Se 79%, Pd 21%"}, {"frequency_cm-1": 188, "symmetry": "T2", "allowed_in": "Raman and infrared", "gruneisen_parameter": 1.51, "slope_cm-1_per_GPa": 4.6, "kinetic_energy_and_motion": "Se 77%, Pd 23%"}, {"frequency_cm-1": 216, "symmetry": "E", "allowed_in": "Raman", "gruneisen_parameter": 0.97, "slope_cm-1_per_GPa": 3.4, "kinetic_energy_and_motion": "Pd 60%, Se 40%; stretches Pd–Se"}, {"frequency_cm-1": 218, "symmetry": "A1", "allowed_in": "Raman", "gruneisen_parameter": 0.66, "slope_cm-1_per_GPa": 2.3, "kinetic_energy_and_motion": "Pd 73%, Se 27%; stretches Pd–Se"}, {"frequency_cm-1": 224, "symmetry": "T1", "allowed_in": "neither Raman nor infrared", "gruneisen_parameter": 0.85, "slope_cm-1_per_GPa": 3.0, "kinetic_energy_and_motion": "Pd 57%, Se 43%; stretches Pd–Se"}, {"frequency_cm-1": 229, "symmetry": "T2", "allowed_in": "Raman and infrared", "gruneisen_parameter": 1.28, "slope_cm-1_per_GPa": 4.7, "kinetic_energy_and_motion": "Pd 55%, Se 45%; stretches Pd–Se"}, {"frequency_cm-1": 234, "symmetry": "A1", "allowed_in": "Raman", "gruneisen_parameter": 1.76, "slope_cm-1_per_GPa": 6.7, "kinetic_energy_and_motion": "Se 90%; stretches Pd–Se"}, {"frequency_cm-1": 240, "symmetry": "T2", "allowed_in": "Raman and infrared", "gruneisen_parameter": 0.91, "slope_cm-1_per_GPa": 3.5, "kinetic_energy_and_motion": "Pd 55%, Se 45%; stretches Pd–Se"}], "bulk_modulus_GPa": 62}, "ground_state": {"method": "r²SCAN", "program": "dft", "energy_above_hull_meV_per_atom": 45, "magnetic_order": "none"}, "notes_on_the_results": {"notes": ["If it's really a metal, free electrons largely hide the infrared lines.", "A separate calculation of its harmonic spectrum, by frozen waves, found no imaginary mode at its own wavevectors."]}, "run_times": {"this_property": ["r²SCAN relaxation in a fixed cell, 3 runs (13 atoms, 7×7×7 k-mesh): from 11 s to 25 s (both of those: 4 steps) on 16 vCPUs, summing to 54 s.", "r²SCAN DFPT Γ-point phonons with their ground state, 3 runs (13 atoms, 7×7×7 k-mesh): 14 to 23 min each on 16 vCPUs, summing to 57 min.", "Together these used 15 vCPU-hours."]}}